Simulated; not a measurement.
{"formula": "NdIrIn2", "space_group": "Cmcm", "property": "electron–phonon coupling and superconductivity", "method": {"name": "Harmonic phonons and their coupling to the electrons by linear response in r²SCAN, without spin–orbit coupling, and then the isotropic Eliashberg equations, with an assumed μ* of 0.13, the conventional value (arXiv:cond-mat/9604124), which we take at the phonons' root mean square energy", "program": "our DFT code", "known_error": "In our tests on 39 superconductors it gave 0.3 to 5.5 times the measured transition temperature, and typically 1.3 times, on 20 its λ was typically 1.5 times the value inferred from experiment, and a few metals that hardly superconduct, or don't, got transitions of up to 12 K, but no crystal in those tests has 4f moments."}, "notes": ["The mesh of phonons stands for a supercell 13 Å wide. The electrons' smearing of 0.4 eV, with which the phonons were calculated, can hide a weak charge-density wave. For the sums over the Fermi surface, the phonons and their coupling were interpolated onto a much denser mesh.", "The 4f moments of Nd, which would break the pairs and could remove any transition, are left out. Spin–orbit coupling is left out, which may matter with Ir.", "Our own script gets the gap at 0 K, which is Δ and not 2Δ, from the isotropic transition by Mitrović's fit, the coherence length from that gap, and the penetration depth from λ and the plasma energy, as means over directions for a crystal without defects.", "The remaining notes are on the crystal's structure and ground state.", "Nd is calculated as trivalent, with its 4f electrons held in the core, so their moment and levels are left out. Its PAW file is pslibrary's, regenerated with an added f projector that was set by agreement with VASP.", "The ground state's values with spin–orbit coupling are our DFT code's without it, plus the changes that VASP finds in r²SCAN, since our DFT code can't add it with our PAW files that hold 4f electrons in the core."], "caution": "Some of these results are doubtful; see the notes after them.", "structure": {"cell": {"a": 4.402, "b": 10.41, "c": 7.951}, "sites": [["Nd", "4c", 0, 0.0694, 0.25], ["Ir", "4c", 0, 0.7817, 0.25], ["In", "8f", 0, 0.3539, 0.0517]], "relaxed_in": "r²SCAN", "starting_structure": "a calculated one from the Materials Project"}, "values": {"electron_phonon_coupling_lambda": 0.53, "lambda_by_the_element_that_moves": {"Nd": 0.16, "Ir": 0.16, "In": 0.2}, "three_lowest_branches_share_of_lambda_percent": 30, "most_strongly_coupled_share_of_the_zone_that_gives_half_of_lambda_percent": 45, "superconducting_temperature_without_4f_moments_K": 0.88, "superconducting_temperature_at_other_mu_star_without_4f_moments_K": {"0.10": 1.4, "0.16": 0.48}, "superconducting_temperature_anisotropic_without_4f_moments_K": 0.99, "superconducting_temperature_by_mcmillans_formula_without_4f_moments_K": 1.0, "superconducting_temperature_by_allen_and_dynes_formula_without_4f_moments_K": 1.0, "superconducting_gap_without_4f_moments_meV": 0.14, "london_penetration_depth_without_4f_moments_nm": 61, "coherence_length_without_4f_moments_nm": 490, "sommerfeld_coefficient_with_phonon_enhancement_mJ_per_K2_per_mol_of_formula_units": 8.7, "states_of_both_spins_at_fermi_level_per_eV_per_atom": 0.6, "plasma_energy_eV": 4.0, "root_mean_square_fermi_speed_1e6_m_per_s": 0.48, "coupling_weighted_logarithmic_mean_phonon_energy_meV": 9.2, "coupling_weighted_root_mean_square_phonon_energy_meV": 11, "lambda_times_mean_square_phonon_energy_meV2": 65, "phonon_energy_below_which_half_of_lambda_lies_meV": 9.3, "highest_phonon_energy_meV": 21}, "ground_state": {"method": "r²SCAN", "program": "our DFT code", "energy_above_hull_meV_per_atom": 0, "magnetic_order_without_4f_moments": "none"}, "notes_on_the_results": {"notes": ["The anisotropic transition temperature is from equations that let the gap vary over the Fermi surface, and follow the density of states away from the Fermi level. At a quarter of that temperature, the middle 90% of the states at the Fermi level have gaps of 0.112 to 0.189 meV, a spread of 53% of their mean. With a transition under 1 K, that spread is unsure, and isn't among the values.", "With an eighth of the points on the mesh for the Fermi surface, λ comes out within 1%, and the transition within 0.1 K. The full mesh's density of states is within 3% of the converged one. The phonons' own mesh wasn't refined. At q = (0, 0, 0.5), q = (0, 1, 0.5) and q = (0.5, 0.5, 0) in the reciprocal axes of the cell that is given, where a distortion would double the primitive cell, the phonons are merely interpolated, so an instability there could be missed."]}, "run_times": {"this_property": ["Our DFT code, r²SCAN single point, 2 runs (8 atoms): 10 s (75 k-points) and 46 s (540 k-points) on 4 vCPUs (Intel Xeon).", "Our DFT code, r²SCAN relaxation (8 atoms, 240 k-points, 2 steps): 11 s on 16 vCPUs (Intel Xeon).", "Our DFT code, r²SCAN DFPT electron–phonon coupling with its ground state, Boltzmann resistivity and Eliashberg equations (8 atoms, 324 k-points, 12-point q-mesh, 6,144-point fine k- and q-mesh): 80 min on 60 vCPUs (Intel Xeon).", "Together these used 80 vCPU-hours."]}}